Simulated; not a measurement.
{"formula": "Sr2Ni2Ir", "space_group": "C2/c", "property": "Bader charges", "method": {"name": "r²SCAN, with Bader's analysis of the density", "program": "our DFT code", "known_error": "In our tests on over 100 crystals, our DFT code's and VASP's mean charges of an element differed by 0.01 e in the median, and by about 0.3 e at most, in perchlorates, where our DFT code's match a calculation with all the electrons."}, "notes": ["A Bader charge is not an oxidation state: in a salt it's usually smaller, and in an alloy it also counts how the atoms share the space.", "Our own script averages the atoms' charges, and gives any maximum of the density on a bond between two like atoms of a non-metal or metalloid to those atoms.", "Electrons between the atoms, as in an electride, count as an atom's unless the density has a maximum there.", "The values leave out spin–orbit coupling."], "structure": {"cell": {"a": 9.57, "b": 5.717, "c": 8.149, "beta": 100.42}, "sites": [["Sr", "8f", 0.1552, 0.1038, 0.158], ["Ni", "8f", 0.1037, 0.392, 0.502], ["Ir", "4e", 0, 0.5892, 0.25]], "relaxed_in": "r²SCAN", "starting_structure": "a calculated one from the Alexandria database"}, "values": {"mean_charges_e": {"Sr": 1.29, "Ni": -0.61, "Ir": -1.36}, "mean_basin_volumes_Å3": {"Sr": 19.6, "Ni": 20.3, "Ir": 29.8}}, "ground_state": {"method": "r²SCAN", "program": "our DFT code", "energy_above_hull_meV_per_atom": 68, "magnetic_order": "none"}, "notes_on_the_results": {"notes": ["The remaining notes are on the crystal's structure and ground state.", "Another structure of this formula, one from Alexandria in space group Immm, lies 22 meV per atom below the crystal."]}, "run_times": {"this_property": ["Our DFT code, r²SCAN single point with Bader charges (10 atoms, 405 k-points): 33 s on 16 vCPUs (Intel Xeon)."]}}